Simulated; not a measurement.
{"formula": "Li2BaCoO4", "space_group": "I-42m", "property": "refractive index and optical absorption", "method": {"name": "r²SCAN+U by independent particles, moved to HSE06's gap, without excitons, local fields, phonons or spin–orbit coupling", "program": "dft", "known_error": "We have no test on magnets, and in our tests on 54 other crystals with direct gaps over 1.2 eV, it missed the refractive index measured below the gap by 3% on average."}, "notes": ["In a magnet one shift for all transitions is crude, and those within an ion's own shell, which colour many such crystals, are missing.", "The onsets share the error of HSE06's gap. In our tests on 44 magnetic insulators of 3d metals, HSE06 missed the measured gap, mostly an edge of absorption, by 0.7 eV on average, and was usually too wide.", "Coordinates of k are in the reciprocal axes of the conventional cell.", "The remaining notes are on the crystal's structure and ground state.", "In our tests on oxides, the gap in r²SCAN with a U missed measured ones by 0.5 eV on average, and was about as often too wide as too narrow.", "r²SCAN+U can choose the wrong magnetic order, or give one to a crystal that really has none."], "structure": {"cell": {"a": 5.397, "c": 7.118}, "sites": [["Li", "4d", 0, 0.5, 0.25], ["Ba", "2a", 0, 0, 0], ["Co", "2b", 0, 0, 0.5], ["O", "8i", 0.1886, 0.1886, 0.3472]], "relaxed_in": "r²SCAN+U (U = 2.3 eV on Co)", "starting_structure": "a calculated one from the Alexandria database"}, "values": {"refractive_index_at_long_wavelengths": 2.03, "electronic_permittivity": 4.1, "refractive_index_at_589_nm": 2.15, "birefringence_at_long_wavelengths": 0.023, "birefringence_at_589_nm": 0.009, "abbe_number": 9.0, "onset_of_direct_absorption_at_1_per_μm_eV": 2.96, "onset_above_band_gap_eV": 0.21, "onset_of_direct_absorption_at_10_per_μm_eV": 3.22, "direct_absorption_at_589_nm_per_μm": 0, "efficiency_of_an_ideal_solar_cell_0.5_μm_thick_by_direct_absorption_percent": 4.6}, "ground_state": {"method": "r²SCAN+U", "program": "dft", "energy_above_hull_meV_per_atom": 71, "magnetic_order": "ferromagnetic"}, "notes_on_the_results": {"notes": ["Every transition is moved up by 1.03 eV, which makes the least direct gap 2.94 eV, as in HSE06. The band gap in HSE06 is 2.75 eV, and without phonons nothing is absorbed between the two.", "The transition across r²SCAN+U's least direct gap, at the zone-boundary point k = (0.5, 0.5, 0), is weak: its Kane energy 2|p|²/m is 0.35 eV, as a mean over polarisations (0.53 across c and 0.00 along c). The first transition at that point whose mean Kane energy is 1 eV or more lies 2.40 eV higher.", "Some polarisation reaches 1 per μm at 2.95 eV, and at 3.11 eV all of them do, a spread of 0.17 eV. By axis, it is first reached at 2.95 eV across c and 3.11 eV along c.", "Up to 10 eV, the mean ε₂, smoothed by 0.1 eV, has peaks of 3.7 at 3.5 eV, 3.2 at 4.2 eV, 4.2 at 5.3 eV and 3.1 at 6.4 eV.", "Sunlight (AM1.5G) offers 3.5 mA/cm² above the band gap of 2.75 eV, of which a film 500 nm thick on a mirror, with no reflection at its front, absorbs 2.1 by direct transitions. With only the radiative loss of a perfect absorber with that gap, a film's efficiency would be 4.6%."]}, "run_times": {"this_property": ["HSE06 single point with band energies (8 atoms, 75 k-points, bands at 4 k-points, spin-polarised): 16 s on 16 vCPUs (Intel Xeon).", "r²SCAN+U single point with independent-particle optics (8 atoms, 8×8×8 k-mesh, 65 bands, k·p interpolation between the k-points, spin-polarised): 1.8 min on 4 vCPUs (Intel Xeon).", "r²SCAN+U single point with independent-particle optics (8 atoms, 8×8×8 k-mesh, 1 k-point for the optics, 22 empty bands, spin-polarised): 81 s on 4 vCPUs (Intel Xeon).", "Together these used 17 vCPU-minutes."]}}